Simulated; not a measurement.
{"formula": "BeGeN2", "space_group": "Pna2_1", "property": "Seebeck coefficient against doping and temperature", "of": {"carriers": "electrons"}, "method": {"name": "Boltzmann equation at a constant relaxation time, on HSE06's bands with spin–orbit coupling, as our own script fitted them to its levels and r²SCAN's", "program": "The DFT code and BoltzTraP2 26.3.1"}, "notes": ["BoltzTraP2 interpolated the bands from 143 k-points that symmetry leaves distinct, and misses further points near the edges by about 1 meV.", "Each mass is that of one parabolic band with as many electrons and the same conductivity or Seebeck coefficient.", "The values without an axis are for grains of all orientations side by side.", "While one sign of carrier conducts, the coefficient depends on how the relaxation time changes with energy, and not on its length. The second set of values has scattering in proportion to the density of states, which in doped crystals missed measurements by more, nearly always falling short, and sometimes had the wrong sign.", "Doping only moves the Fermi level in the static crystal's bands, which is crude at 10²¹ per cm³. Phonon drag and polarons are left out, and whether the crystal can be so doped or so heated isn't calculated.", "The remaining notes are on the crystal's structure and ground state.", "The gap in r²SCAN is typically 20 to 30% too narrow, by our tests."], "caution": "Some of these results are doubtful; see the notes after them.", "structure": {"cell": {"a": 5.144, "b": 5.906, "c": 4.838}, "sites": [["Be", "4a", 0.0803, 0.1251, 0], ["Ge", "4a", 0.09, 0.6246, -0.0002], ["N", "4a", 0.0739, 0.1171, 0.366], ["N", "4a", 0.0892, 0.6326, 0.3856]], "relaxed_in": "r²SCAN", "starting_structure": "a calculated one from the Materials Project"}, "values": {"net_doping_per_cm3": [1e+18, 1e+19, 1e+20, 1e+21], "seebeck_coefficient_microvolt_per_K": {"300 K": [-364, -178, -52, null], "600 K": [-455, -262, -100, null], "900 K": [-512, -316, -142, null]}, "seebeck_coefficient_with_scattering_by_density_of_states_microvolt_per_K": {"300 K": [-313, -135, -29, null], "600 K": [-403, -211, -59, null], "900 K": [-454, -259, -88, null]}, "seebeck_coefficient_by_axis_microvolt_per_K": {"a": {"300 K": [-364, -177, -52, null], "600 K": [-454, -260, -98, null], "900 K": [-509, -313, -138, null]}, "b": {"300 K": [-364, -178, -53, null], "600 K": [-456, -262, -100, null], "900 K": [-512, -316, -142, null]}, "c": {"300 K": [-365, -178, -53, null], "600 K": [-456, -262, -100, null], "900 K": [-514, -319, -146, null]}}, "conductivity_over_relaxation_time_1e18_per_ohm_m_s": {"300 K": [0.075, 0.74, 6.7, null], "600 K": [0.071, 0.7, 6.5, null], "900 K": [0.067, 0.67, 6.2, null]}, "conductivity_over_relaxation_time_by_axis_1e18_per_ohm_m_s": {"a": {"300 K": [0.067, 0.66, 5.9, null], "600 K": [0.063, 0.62, 5.7, null], "900 K": [0.059, 0.59, 5.4, null]}, "b": {"300 K": [0.072, 0.71, 6.4, null], "600 K": [0.068, 0.68, 6.2, null], "900 K": [0.065, 0.64, 6.0, null]}, "c": {"300 K": [0.086, 0.85, 7.8, null], "600 K": [0.082, 0.81, 7.5, null], "900 K": [0.078, 0.77, 7.3, null]}}, "fermi_level_above_the_conduction_band_bottom_eV": {"300 K": [-0.04, 0.03, 0.2, null], "600 K": [-0.14, -0.02, 0.19, null], "900 K": [-0.27, -0.08, 0.16, null]}, "conductivity_mass_in_electron_masses": {"300 K": [0.38, 0.38, 0.42, null], "600 K": [0.4, 0.4, 0.44, null], "900 K": [0.42, 0.42, 0.45, null]}, "seebeck_mass_in_electron_masses": {"300 K": [0.36, 0.37, 0.38, null], "600 K": [0.37, 0.37, 0.39, null], "900 K": [0.38, 0.39, 0.41, null]}, "highest_power_factor_over_relaxation_time_1e10_W_per_m_K2_s": {"300 K": 2.5, "600 K": 7.3, "900 K": 22}, "doping_at_that_power_factor_per_cm3": {"300 K": 2e+19, "600 K": 5e+20, "900 K": 6e+20}, "seebeck_coefficient_at_that_power_factor_microvolt_per_K": {"300 K": -130, "600 K": -53, "900 K": -88}, "with_a_coefficient_of_at_least_100_microvolt_per_K": {"highest_power_factor_over_relaxation_time_1e10_W_per_m_K2_s": {"600 K": 6.7, "900 K": 13}, "doping_at_that_power_factor_per_cm3": {"600 K": 5e+19, "900 K": 2e+20}, "seebeck_coefficient_at_that_power_factor_microvolt_per_K": {"600 K": -136, "900 K": -101}}, "gap_of_these_bands_eV": 5.03}, "ground_state": {"method": "r²SCAN", "program": "dft", "energy_above_hull_meV_per_atom": 0, "magnetic_order": "none"}, "notes_on_the_results": {"notes": ["The bands are r²SCAN's, corrected by a fit to HSE06's own levels at 42 k-points. Near the edges the fit misses a point that is left out of it by about 1 meV, on average.", "The bands have a gap of 5.03 eV, against a gap of 4.14 eV in r²SCAN with spin–orbit coupling.", "Within 0.3 eV of their bottom, the conduction bands have minima at Γ (one valley).", "A null Seebeck coefficient at one doping is where the Fermi level would lie over 0.5 eV beyond the gap, which wasn't calculated.", "The highest power factor is sought among the dopings of 10¹⁷ to 10²¹ per cm³ that give the coefficient the carriers' own sign, and leave the Fermi level within 0.5 eV of the gap. At 600 and 900 K it is still rising at one of those limits. At 600 and 900 K its coefficient is under 100 μV/K in size, so the carriers' own conduction of heat would leave a poor thermoelectric."], "on_the_method": {"known_error": "In our only tests with gaps over 1 eV in r²SCAN, on three oxides and TiCoSb, whose gaps reach 2.2 eV, it fell short of all 14 measured coefficients, typically by a third."}}, "run_times": {"this_property": ["r²SCAN+SOC single point with band energies, 4 runs (16 atoms, 72 k-points): from 12 s (bands at 12 k-points) to 26 s (bands at 73 k-points) on 16 vCPUs (AMD EPYC), summing to 77 s.", "Gaussian-process model of a hybrid's correction to the bands, 3 runs: 2 s each on 4 vCPUs (AMD EPYC), summing to 6 s.", "HSE06+SOC single point with band energies, 2 runs (16 atoms, 36 k-points, light settings): 2.0 min (bands at 12 k-points) and 3.1 min (bands at 18 k-points) on 16 vCPUs (AMD EPYC).", "BoltzTraP2, band interpolation and Boltzmann transport (16 atoms, 16 bands, 143 irreducible k-points): 6 s on 4 vCPUs (AMD EPYC).", "BoltzTraP2, band interpolation and search for valleys (16 atoms, 16 bands, 143 irreducible k-points): 3 s on 4 vCPUs (AMD EPYC).", "Together these used 1.7 vCPU-hours."]}}